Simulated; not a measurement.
{"material": "Hf0.5Zr0.5O2, as a (001) film at +3% biaxial strain", "series": ["Hf0.5Zr0.5O2, in a cell of 32 formula units, as a (001) film: the strain changes", "Fluorite oxides, in a cell of 32 formula units, as a (001) film at +3% strain: the host changes", "Hf0.5Zr0.5O2, in a cell of 32 formula units, as a film at +3% strain: the film's plane changes"], "method": "Plane-wave PAW DFT in our DFT code, with static nuclei, in a neutral periodic cell of 32 formula units, Hf16Zr16O64. Structures were searched with the learned potential PET-MAD, which also proposed the steps, and relaxed on r²SCAN+rVV10's forces at the k-point (¼, ¼, ¼). Values in r²SCAN, PBEsol and LDA are each relaxed again in that functional, on its own lattice, and HSE06's are single points on the r²SCAN+rVV10 structures. Energies, gaps and charges are taken on four k-points that include Γ, after a search for lower electronic states, which also tries spin in the main method, and in the others if the gap is narrow. A gap is between the last filled and the first empty level there, a defect's included. The smooth cutoff is centred at 570 eV, or 510 eV in HSE06. The film is a bulk cell with no surfaces, whose plane is held at this strain from the same composition's stress-free polar phase (positive is tensile). It can stretch and shear out of that plane. The polar phase's long axis is a, its polar and spacer layers alternate along b, and its polar axis is c. Space groups are those of the pure oxides. Each phase was tested for a plateau by relaxing its atoms further, towards 0.001 eV/Å, and then its cell if they moved, and any fall of over 0.5 meV per formula unit was kept. The cations are in one fixed quasi-random arrangement. Coordinations are Hoppe's effective ones, with their weighted bond lengths. Each rival phase is clamped to the same plane, in the lowest of the orientations that fit it best. The polar phase has the film's named orientation, and is listed again in its own lowest one, which is the fair match for its rivals. Lattices are in the first one's axes. The other methods keep the main one's orientations, which needn't be their lowest, as the functionals differ in how far they favour a denser one. A phase that wasn't found may last in an orientation that fits less well. Two cells' levels are lined up by the mean electrostatic potential at their O atoms. There is no vibrational, surface or interface energy.", "known_errors": ["The checks against measurements give mean differences, for r²SCAN+rVV10 unless another method is named. Our marks were set beforehand. A value's is in brackets, and changes between compositions or stresses have to be within 50% of their size, with 80% going the right way.", "The polar phase's lattice constants, against measured ones of HfO2 with Ce, Y or Zr and of ZrO2: 0.6% off on 16 values (mark 1%). This met our marks.", "The HSE06 gap, against a film of Hf0.5Zr0.5O2: 6% too high on 1 value (mark 10%). This met our marks.", "The tetragonal phase's energy over the monoclinic's at 0 K, against the heats of that change in hot HfO2 and ZrO2: 28% too high on 2 values (mark 30%); the change is 98% off. This missed our marks.", "Whether the dopants with which one lab found a high remanent polarisation (Y, La, Sr, Ba, Nd, Sm and Er) favour polar over monoclinic HfO2, at 6.25%, more than those with a low one (Al, Ga, In, Mg, Co and Ni): 42 of 42 pairs go the right way. This met our marks. The order within either group wasn't tested.", "Which way HfO2's phases move with more Y, Sr, Ba, Mg or Ce, against experiment: 5 of 6 go the right way. This met our marks. The wrong one is Mg's.", "Other dopants weren't checked, nor the effects of vacancies or strain.", "VASP's r²SCAN+rVV10 differs by 6% on 23 energies (of 36 meV per formula unit on average).", "In undoped crystals, on 33 energies (of 47 meV per formula unit on average), the differences from the RPA are 6% for r²SCAN+rVV10, 33% for r²SCAN, 13% for PBEsol, 35% for LDA and 50% for HSE06.", "A doped cell's stress-free phases are searched twice, the second time harder. So a lower form may remain.", "Another quasi-random arrangement of the dopants changed 84 energies between phases by 24% on average, and 28 meV per formula unit at most."], "energy_over_the_polar_phase_meV_per_formula_unit": {"monoclinic (P2₁/c)": {"r²SCAN+rVV10": -105.2, "r²SCAN": -119.1, "PBEsol": -121.2, "LDA": -113.6, "HSE06": -128.7, "methods_agree_on_the_sign": "yes"}, "antipolar orthorhombic (Pbca)": {"r²SCAN+rVV10": -26.2, "r²SCAN": -16.1, "PBEsol": -23.4, "LDA": -30.2, "HSE06": -11.1, "methods_agree_on_the_sign": "yes"}, "best-oriented polar": {"r²SCAN+rVV10": -21.5, "r²SCAN": -21.7, "PBEsol": -19.4, "LDA": -19.0, "HSE06": -21.2, "methods_agree_on_the_sign": "yes"}}, "lowest_of_these": {"r²SCAN+rVV10": "monoclinic", "r²SCAN": "monoclinic", "PBEsol": "monoclinic", "LDA": "monoclinic", "HSE06": "monoclinic"}, "changes": {"from": "Hf0.5Zr0.5O2, as a (001) film at 0% biaxial strain", "the monoclinic (P2₁/c) phase's energy over that of the polar phase in the film's named orientation, in meV per formula unit": {"r²SCAN+rVV10": -70.9, "r²SCAN": -70.9, "PBEsol": -70.5, "LDA": -73.8, "HSE06": -72.9, "methods_agree_on_the_sign": "yes"}, "the antipolar orthorhombic (Pbca) phase's energy over that of the polar phase in the film's named orientation, in meV per formula unit": {"r²SCAN+rVV10": -10.3, "r²SCAN": -4.4, "PBEsol": -10.2, "LDA": -14.8, "HSE06": -2.1, "methods_agree_on_the_sign": "yes"}, "the best-oriented polar phase's energy over that of the polar phase in the film's named orientation, in meV per formula unit": {"r²SCAN+rVV10": -21.5, "r²SCAN": -21.7, "PBEsol": -19.4, "LDA": -19.0, "HSE06": -21.2, "methods_agree_on_the_sign": "yes"}, "the polar phase's gap, in eV": {"r²SCAN+rVV10": -0.01, "r²SCAN": 0.04, "PBEsol": 0.02, "LDA": -0.04, "HSE06": -0.01, "methods_agree_on_the_sign": "no"}, "the polar phase's last filled and first empty levels, in eV": {"HSE06": [-0.05, -0.05]}}, "phases": {"polar orthorhombic (Pca2₁)": {"search": "PET-MAD relaxed 1 start, of which 1 kept this phase, and r²SCAN+rVV10 refined 1.", "r²SCAN+rVV10": {"a_b_c_A": [5.408, 5.191, 4.983], "volume_per_cation_site_A3": 34.97, "by_element": {"Hf": {"coordination": 6.5, "bond_A": 2.145, "bader_charge_e": 2.74}, "Zr": {"coordination": 6.5, "bond_A": 2.159, "bader_charge_e": 2.69}, "O": {"coordination": 3.3, "bond_A": 2.153, "bader_charge_e": -1.36}}, "mean_anion_shifts_from_fluorite_A": {"tetragonal_along_a": 0.397, "polar_along_c": 0.245, "antipolar_along_c": 0.26}, "mean_stress_in_the_plane_GPa": 11.6}, "r²SCAN": {"a_b_c_A": [5.425, 5.202, 5.004]}, "PBEsol": {"a_b_c_A": [5.4, 5.185, 4.972]}, "LDA": {"a_b_c_A": [5.354, 5.147, 4.92]}, "gap_eV": {"r²SCAN+rVV10": 4.57, "r²SCAN": 4.62, "PBEsol": 4.05, "LDA": 4.02, "HSE06": 5.71}}, "monoclinic (P2₁/c)": {"search": "PET-MAD relaxed 2 starts, of which 2 kept this phase, and r²SCAN+rVV10 refined 1.", "r²SCAN+rVV10": {"a_b_c_A": [5.408, 5.191, 5.094], "angles_deg": [90.0, 99.6, 90.0], "volume_per_cation_site_A3": 35.25, "by_element": {"Hf": {"coordination": 6.7, "bond_A": 2.132, "bader_charge_e": 2.72}, "Zr": {"coordination": 6.6, "bond_A": 2.144, "bader_charge_e": 2.69}, "O": {"coordination": 3.4, "bond_A": 2.141, "bader_charge_e": -1.35}}, "mean_stress_in_the_plane_GPa": 3.9}, "r²SCAN": {"a_b_c_A": [5.425, 5.202, 5.108], "angles_deg": [90.0, 99.6, 90.0]}, "PBEsol": {"a_b_c_A": [5.4, 5.185, 5.09], "angles_deg": [90.0, 99.8, 90.0]}, "LDA": {"a_b_c_A": [5.354, 5.147, 5.049], "angles_deg": [90.0, 99.9, 90.0]}, "gap_eV": {"r²SCAN+rVV10": 4.29, "r²SCAN": 4.34, "PBEsol": 3.74, "LDA": 3.71, "HSE06": 5.39}, "last_filled_and_first_empty_levels'_shifts_from_the_polar_phase_eV": {"HSE06": [0.04, -0.29]}}, "antipolar orthorhombic (Pbca)": {"search": "PET-MAD relaxed 1 start, of which 1 kept this phase, and r²SCAN+rVV10 refined 1.", "r²SCAN+rVV10": {"a_b_c_A": [5.408, 5.191, 4.891], "volume_per_cation_site_A3": 34.32, "by_element": {"Hf": {"coordination": 6.8, "bond_A": 2.157, "bader_charge_e": 2.73}, "Zr": {"coordination": 6.8, "bond_A": 2.169, "bader_charge_e": 2.69}, "O": {"coordination": 3.4, "bond_A": 2.16, "bader_charge_e": -1.36}}, "mean_stress_in_the_plane_GPa": 11.4}, "r²SCAN": {"a_b_c_A": [5.425, 5.202, 4.906]}, "PBEsol": {"a_b_c_A": [5.4, 5.185, 4.883]}, "LDA": {"a_b_c_A": [5.354, 5.147, 4.841]}, "gap_eV": {"r²SCAN+rVV10": 4.34, "r²SCAN": 4.34, "PBEsol": 3.77, "LDA": 3.76, "HSE06": 5.46}, "last_filled_and_first_empty_levels'_shifts_from_the_polar_phase_eV": {"HSE06": [-0.08, -0.33]}}, "tetragonal (P4₂/nmc)": {"search": "PET-MAD relaxed 1 start, of which 0 kept this phase, and r²SCAN+rVV10 refined 1.", "not_found": "In r²SCAN+rVV10 it relaxed to a structure nearer to the polar phase. It ended 0.06 Å rms from the pure polar phase, with 0 atoms over 0.7 Å from its sites, and 13% of the way to the Pbcn phase. That end lies at -21.5 meV per formula unit from the polar phase."}, "non-polar orthorhombic (Pbcn)": {"search": "PET-MAD relaxed 2 starts, of which 0 kept this phase, and r²SCAN+rVV10 refined 1.", "not_found": "In r²SCAN+rVV10 it relaxed to a structure nearer to the polar phase. It ended 0.06 Å rms from the pure polar phase, with 0 atoms over 0.7 Å from its sites, and 13% of the way to the Pbcn phase. That end lies at -21.6 meV per formula unit from the polar phase."}, "best-oriented polar": {"search": "PET-MAD relaxed 2 starts, of which 2 kept this phase, and r²SCAN+rVV10 refined 1.", "r²SCAN+rVV10": {"a_b_c_A": [5.408, 5.191, 4.951], "volume_per_cation_site_A3": 34.75, "by_element": {"Hf": {"coordination": 6.5, "bond_A": 2.141, "bader_charge_e": 2.73}, "Zr": {"coordination": 6.5, "bond_A": 2.155, "bader_charge_e": 2.69}, "O": {"coordination": 3.3, "bond_A": 2.148, "bader_charge_e": -1.36}}, "mean_stress_in_the_plane_GPa": 9.2}, "r²SCAN": {"a_b_c_A": [5.425, 5.202, 4.968]}, "PBEsol": {"a_b_c_A": [5.4, 5.185, 4.942]}, "LDA": {"a_b_c_A": [5.354, 5.147, 4.894]}, "gap_eV": {"r²SCAN+rVV10": 4.49, "r²SCAN": 4.55, "PBEsol": 3.94, "LDA": 3.89, "HSE06": 5.63}, "last_filled_and_first_empty_levels'_shifts_from_the_polar_phase_eV": {"HSE06": [-0.03, -0.11]}}}, "r²SCAN+rVV10_structure_of_the_polar_phase": {"cell_A": [[10.816, 0.0, 0.0], [0.0, 10.382, 0.0], [-0.012, 0.015, 9.966]], "fractional_positions": {"Hf": "0.0157 0.0068 0.0002; 0.0154 0.0075 0.4997; 0.9837 0.2424 0.7494; 0.0157 0.5070 0.5007; 0.9845 0.7432 0.2508; 0.2658 0.2437 0.5002; 0.2657 0.7430 0.4998; 0.4839 0.2440 0.2506; 0.4845 0.2438 0.7507; 0.5161 0.5068 0.0004; 0.5160 0.5066 0.5003; 0.4841 0.7424 0.2501; 0.7341 0.0074 0.7502; 0.7654 0.2423 0.9993; 0.7653 0.2428 0.5000; 0.7658 0.7434 0.0006", "Zr": "0.9845 0.2434 0.2503; 0.0140 0.5068 0.9993; 0.9844 0.7444 0.7501; 0.2350 0.0058 0.2504; 0.2346 0.0072 0.7491; 0.2650 0.2434 0.9997; 0.2350 0.5068 0.2505; 0.2352 0.5063 0.7494; 0.2647 0.7426 0.9993; 0.5151 0.0067 0.0001; 0.5149 0.0078 0.4992; 0.4857 0.7429 0.7497; 0.7353 0.0067 0.2492; 0.7348 0.5063 0.2503; 0.7351 0.5056 0.7504; 0.7652 0.7441 0.4998", "O": "0.1413 0.1374 0.1230; 0.1085 0.1394 0.3742; 0.1410 0.1407 0.6230; 0.1068 0.1396 0.8731; 0.0677 0.4059 0.1755; 0.1802 0.4060 0.4272; 0.0666 0.4059 0.6759; 0.1814 0.4066 0.9261; 0.1411 0.6396 0.1247; 0.1079 0.6402 0.3745; 0.1422 0.6391 0.6228; 0.1086 0.6397 0.8738; 0.0676 0.9051 0.1750; 0.1811 0.9061 0.4271; 0.0670 0.9077 0.6749; 0.1807 0.9071 0.9257; 0.3925 0.1115 0.1243; 0.3583 0.1128 0.3737; 0.3917 0.1128 0.6234; 0.3589 0.1120 0.8731; 0.3180 0.3430 0.1765; 0.4303 0.3456 0.4251; 0.3180 0.3428 0.6755; 0.4320 0.3452 0.9246; 0.3926 0.6103 0.1233; 0.3584 0.6121 0.3734; 0.3919 0.6108 0.6222; 0.3592 0.6102 0.8737; 0.3189 0.8429 0.1761; 0.4311 0.8440 0.4249; 0.3173 0.8436 0.6744; 0.4309 0.8444 0.9249; 0.6419 0.1403 0.1234; 0.6084 0.1420 0.3738; 0.6422 0.1401 0.6239; 0.6092 0.1401 0.8732; 0.5669 0.4062 0.1758; 0.6807 0.4063 0.4273; 0.5669 0.4058 0.6754; 0.6809 0.4054 0.9269; 0.6415 0.6396 0.1236; 0.6072 0.6395 0.3737; 0.6414 0.6382 0.6236; 0.6086 0.6391 0.8747; 0.5680 0.9053 0.1763; 0.6815 0.9075 0.4261; 0.5684 0.9075 0.6763; 0.6823 0.9058 0.9253; 0.8916 0.1106 0.1223; 0.8584 0.1116 0.3739; 0.8916 0.1105 0.6227; 0.8580 0.1104 0.8727; 0.8173 0.3437 0.1738; 0.9297 0.3456 0.4259; 0.8175 0.3420 0.6758; 0.9305 0.3431 0.9243; 0.8918 0.6123 0.1239; 0.8593 0.6116 0.3739; 0.8923 0.6105 0.6238; 0.8577 0.6117 0.8744; 0.8180 0.8428 0.1760; 0.9319 0.8457 0.4245; 0.8175 0.8449 0.6760; 0.9310 0.8445 0.9270"}}, "run_times": ["one phase's search with PET-MAD, and its r²SCAN+rVV10 relaxations in our DFT code, 5 runs (96 atoms): 59 to 85 s each on 4 vCPUs (AMD EPYC).", "tighter r²SCAN+rVV10 relaxations of the phases in our DFT code, 5 runs (96 atoms): 73 to 134 s each on 8 vCPUs (AMD EPYC, Intel Xeon).", "one phase's r²SCAN+rVV10 relaxations in our DFT code as a clamped film, with starts and steps from PET-MAD, 6 runs (96 atoms): 64 to 243 s each on 4 vCPUs (AMD EPYC).", "r²SCAN+rVV10 single points in our DFT code, with a search for lower electronic states and Bader charges (96 atoms): 772 s on 16 vCPUs (AMD EPYC).", "the phases, bands and saddle relaxed again in r²SCAN, in our DFT code, with steps from PET-MAD (96 atoms): 1,421 s on 8 vCPUs (AMD EPYC).", "tighter r²SCAN relaxations of the phases in our DFT code (96 atoms): 394 s on 8 vCPUs (AMD EPYC).", "r²SCAN single points in our DFT code, with a search for lower electronic states (96 atoms): 320 s on 16 vCPUs (AMD EPYC).", "the phases, bands and saddle relaxed again in PBEsol, in our DFT code, with steps from PET-MAD (96 atoms): 1,114 s on 8 vCPUs (AMD EPYC).", "tighter PBEsol relaxations of the phases in our DFT code (96 atoms): 185 s on 8 vCPUs (AMD EPYC).", "PBEsol single points in our DFT code, with a search for lower electronic states (96 atoms): 64 s on 16 vCPUs (AMD EPYC).", "the phases, bands and saddle relaxed again in LDA, in our DFT code, with steps from PET-MAD (96 atoms): 1,988 s on 8 vCPUs (AMD EPYC).", "tighter LDA relaxations of the phases in our DFT code (96 atoms): 158 s on 8 vCPUs (AMD EPYC).", "LDA single points in our DFT code, with a search for lower electronic states (96 atoms): 74 s on 16 vCPUs (AMD EPYC).", "HSE06 single points in our DFT code, with a search for lower electronic states (96 atoms): 68 s on one H200.", "HSE06 single points in our DFT code, with a search for lower electronic states (96 atoms): 49 s on one H100."]}